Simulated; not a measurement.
{"formula": "V2AuAl", "space_group": "I4/mmm", "property": "plasma frequency and Fermi velocity", "method": {"name": "r²SCAN", "program": "The DFT code and BoltzTraP2 26.3.1", "known_error": "In our tests on 28 metals, its plasma frequencies missed the measured ones by 13% in the median and were mostly too high, most of all in the magnets Fe and FeSn, at 1.7 and 2.6 times the measured."}, "notes": ["BoltzTraP2 interpolated the bands from 593 irreducible k-points. The sums over the Fermi surface are at 300 K, without spin–orbit coupling. The plasma frequency is Drude's, unscreened. All electrons are taken to have one mean free path λ, which isn't calculated. Correlations that make electrons heavier are left out.", "These are the figures of the magnetic order that is given, and can change much with that order.", "The remaining notes are on the crystal's structure and ground state.", "r²SCAN can give a metal moments that are too large, or that the real one lacks, and can choose the wrong order.", "r²SCAN's large moments on V made several metals' volumes over 5% too large in our tests."], "structure": {"cell": {"a": 3.728, "c": 8.557}, "sites": [["V", "4d", 0, 0.5, 0.25], ["Au", "2a", 0, 0, 0], ["Al", "2b", 0, 0, 0.5]], "relaxed_in": "r²SCAN", "starting_structure": "a calculated one from the Alexandria database"}, "values": {"plasma_frequency_eV": 4.07, "rms_fermi_velocity_1e5_m_per_s": 4.33, "resistivity_times_mean_free_path_1e-16_ohm_m2": 14.2, "lowest_plasma_frequency_eV": 3.66, "highest_plasma_frequency_eV": 4.26, "resistivity_times_mean_free_path_along_best_axis_1e-16_ohm_m2": 12.5, "resistivity_times_mean_free_path_along_worst_axis_1e-16_ohm_m2": 19.3}, "ground_state": {"method": "r²SCAN", "program": "dft", "energy_above_hull_meV_per_atom": 0, "magnetic_order": "antiferromagnetic"}, "notes_on_the_results": {"notes": ["The plasma frequency is 4.26 eV in the ab plane and 3.66 along c, with a root mean square of 4.07. On their own k-mesh, these sums have 0.50 states per eV and atom at the Fermi level.", "The resistivity times λ is 12.5 × 10⁻¹⁶ Ω m² in the ab plane and 19.3 along c, with a harmonic mean of 14.2.", "The remaining notes are on the crystal's structure and ground state.", "The crystal's relaxation began in space group Immm with 4 atoms in the primitive cell, and ended within 0.03 Å of the higher symmetry of space group I4/mmm."]}, "run_times": {"this_property": ["r²SCAN single point with band energies, 3 runs (4 atoms, 3,888 k-points, spin-polarised): from 21 s (bands at 197 k-points) to 46 s (bands at 593 k-points) on 16 vCPUs (AMD EPYC), summing to 97 s.", "BoltzTraP2, band interpolation and Boltzmann transport, 2 runs (4 atoms, 6 bands): 6 s (197 irreducible k-points) and 6 s (593 irreducible k-points) on 4 vCPUs (AMD EPYC).", "Together these used 27 vCPU-minutes."]}}